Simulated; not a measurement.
{"formula": "YCr2Al20", "space_group": "Fd-3m", "property": "phonon spectrum", "method": {"name": "harmonic phonons by finite displacements in r²SCAN", "program": "The DFT code for the forces and phonopy 4.13 for the interpolation, with our own scripts for the force constants and sums", "known_error": "In our tests on crystals that r²SCAN makes magnetic metals, the highest optical frequency at Γ, without any longitudinal shift, was typically 4% from the measured one and at worst 19% (12 crystals), but it gave a stable ferromagnet (hcp Co) a large imaginary mode in two programs."}, "notes": ["The force constants are from frozen waves at 3 distinct wavevectors, on a superlattice that is at least 20 Å across.", "The electrons are smeared by 0.15 eV, which weakens any anomaly that comes from the Fermi surface.", "The sums over the modes are given whether or not the crystal survives to each temperature, and leave out anharmonicity, thermal expansion, the electrons' part and the spins' part.", "The k-points can move a metal's low modes far: in our tests a denser mesh raised one by half in one metal, and made a large imaginary one real in another.", "An instability that the Fermi surface causes between the calculated wavevectors could be missed, as could a weak one to a uniform strain.", "The Debye temperature is that of a Debye spectrum with the same mean frequency, and can lie far from the usual one, which rests on the sound waves.", "The dispersion's lines are in the reciprocal axes of the conventional cell, and run from Γ up to the wave that doubles the primitive cell. A point with * is interpolated, which is least sure for the lowest branches, and can make a real mode imaginary. Only the lowest and the highest modes are listed, and … stands for the rest.", "The remaining notes are on the crystal's structure and ground state.", "r²SCAN puts the magnetic metals Cr, Fe and Co too low in energy beside many of their compounds, so one that has been made can seem unstable, most of all where that element is among its competing phases.", "r²SCAN can give a metal moments that are too large, or that the real one lacks, and can choose the wrong order."], "values": {"has_imaginary_modes": false, "highest_frequency_cm-1": 421, "optical_frequencies_at_gamma_cm-1": [95, 96, 96, 96, 113, 113, 113, 113, 113, 120, 120, 120, 120, 120, 120, 123, 123, 123, 127, 127, 127, 157, 157, 162, 162, 162, 163, 163, 170, 170, 170, 176, 176, 176, 179, 179, 179, 181, 181, 181, 195, 197, 197, 197, 197, 197, 201, 201, 201, 205, 205, 205, 215, 215, 216, 216, 216, 222, 222, 223, 223, 223, 230, 230, 230, 238, 238, 238, 238, 247, 247, 247, 254, 254, 254, 254, 254, 254, 259, 259, 259, 261, 261, 261, 263, 263, 263, 271, 274, 279, 287, 287, 287, 287, 287, 293, 293, 293, 301, 301, 302, 308, 308, 308, 315, 315, 316, 320, 320, 320, 326, 326, 326, 333, 333, 333, 336, 336, 357, 357, 357, 364, 364, 364, 377, 377, 377, 387, 388, 406, 406, 406, 421, 421, 421], "frequencies_at_zone_boundary_cm-1": {"L": [68, 68, 78, 78, 99, 103, 106, 111, 111, 115, 115, 116, 118, 119, 120, 120, 121, 124, 124, 125, 125, 135, 135, 137, 140, 140, 158, 158, 164, 167, 167, 167, 169, 171, 173, 173, 174, 174, 178, 184, 185, 185, 188, 188, 193, 194, 194, 200, 201, 201, 202, 204, 204, 206, 208, 208, 210, 210, 214, 214, 216, 216, 222, 222, 222, 226, 226, 230, 230, 233, 237, 239, 247, 247, 249, 250, 250, 250, 256, 256, 259, 261, 261, 261, 266, 266, 270, 270, 271, 271, 272, 272, 275, 275, 275, 280, 285, 285, 291, 291, 291, 298, 298, 300, 300, 303, 313, 315, 315, 316, 316, 321, 322, 327, 327, 328, 341, 341, 350, 350, 354, 354, 357, 371, 373, 373, 373, 375, 377, 378, 378, 379, 402, 402, 409, 413, 418, 418], "X": [78, 78, 94, 94, 100, 100, 100, 100, 107, 107, 116, 116, 117, 117, 117, 117, 122, 122, 128, 128, 132, 132, 144, 144, 148, 148, 148, 148, 159, 159, 164, 164, 172, 172, 173, 173, 173, 173, 184, 184, 185, 185, 186, 186, 191, 191, 198, 198, 199, 199, 201, 201, 201, 201, 203, 203, 216, 216, 218, 218, 223, 223, 228, 228, 228, 228, 231, 231, 233, 233, 237, 237, 241, 241, 243, 243, 247, 247, 249, 249, 250, 250, 254, 254, 256, 256, 265, 265, 268, 268, 278, 278, 281, 281, 286, 286, 290, 290, 295, 295, 298, 298, 303, 303, 304, 304, 304, 304, 309, 309, 318, 318, 322, 322, 327, 327, 350, 350, 356, 356, 357, 357, 362, 362, 370, 370, 372, 372, 377, 377, 381, 381, 401, 401, 410, 410, 416, 416]}, "dispersion_cm-1": {"(ζ, 0, 0)": {"ζ = 0": [0, 0, 0, 95, 96, 96, 96, 113, 113, 113, 113, 113, 120, 120, 120, 120, 120, 120, 123, 123, 123, 127, 127, 127, 157, 157, 162, 162, 162, 163, 163, 170, 170, 170, 176, 176, 176, 179, 179, 179, "…", 377, 377, 377, 387, 388, 406, 406, 406, 421, 421, 421], "ζ = 1/2*": [48, 48, 79, 95, 99, 99, 103, 106, 106, 107, 109, 111, 119, 119, 119, 122, 122, 122, 123, 123, "…", 384, 403, 403, 406, 418, 419, 419], "ζ = 1": [78, 78, 94, 94, 99, 99, 100, 100, 107, 107, 116, 116, 117, 117, 117, 117, 122, 122, 128, 128, 132, 132, 144, 144, 148, 148, 148, 148, 159, 159, 164, 164, "…", 377, 377, 381, 381, 401, 401, 410, 410, 416, 416]}, "(ζ, ζ, 0)": {"ζ = 0": [0, 0, 0, 95, 96, 96, 96, 113, 113, 113, 113, 113, 120, 120, 120, 120, 120, 120, 123, 123, 123, 127, 127, 127, 157, 157, 162, 162, 162, 163, 163, 170, 170, 170, 176, 176, 176, 179, 179, 179, "…", 377, 377, 377, 387, 388, 406, 406, 406, 421, 421, 421], "ζ = 1/2*": [61, 66, 93, 94, 97, 99, 101, 101, 110, 112, 112, 113, 119, 119, 119, 121, "…", 403, 407, 415, 417, 418], "ζ = 1": [78, 78, 94, 94, 99, 99, 100, 100, 107, 107, 116, 116, 117, 117, 117, 117, 122, 122, 128, 128, 132, 132, 144, 144, 148, 148, 148, 148, 159, 159, 164, 164, "…", 377, 377, 381, 381, 401, 401, 410, 410, 416, 416]}, "(ζ, ζ, ζ)": {"ζ = 0": [0, 0, 0, 95, 96, 96, 96, 113, 113, 113, 113, 113, 120, 120, 120, 120, 120, 120, 123, 123, 123, 127, 127, 127, 157, 157, 162, 162, 162, 163, 163, 170, 170, 170, 176, 176, 176, 179, 179, 179, "…", 377, 377, 377, 387, 388, 406, 406, 406, 421, 421, 421], "ζ = 1/4*": [40, 40, 71, 95, 95, 96, 102, 108, 108, 108, 113, 113, 119, 120, 120, 121, 122, 122, 125, 125, 125, 127, 127, 128, "…", 385, 404, 404, 406, 418, 420, 420], "ζ = 1/2": [68, 68, 78, 78, 99, 103, 106, 111, 111, 115, 115, 116, 118, 119, 120, 120, 121, 124, 124, 125, 125, 135, 135, "…", 379, 402, 402, 409, 413, 418, 418]}}, "density_of_states": {"bin_width_cm-1": 25, "percent_of_modes": [0, 0, 1, 3, 10, 4, 8, 10, 10, 10, 10, 8, 8, 4, 6, 3, 4]}, "mean_frequency_cm-1": 237, "mean_frequency_by_element_cm-1": {"Y": 126, "Cr": 231, "Al": 244}, "debye_temperature_of_the_mean_frequency_K": 456, "widest_gap_cm-1": 12, "branch_groups": [{"branches": 132, "range_cm-1": [0, 388], "kinetic_energy_percent": {"Al": 87}}, {"branches": 6, "range_cm-1": [400, 421], "kinetic_energy_percent": {"Al": 88, "Cr": 12}}], "zero_point_energy_meV_per_atom": 44.2, "vibrational_free_energy_meV_per_atom": {"50 K": 44, "100 K": 42, "200 K": 30, "298 K": 9, "600 K": -97, "1000 K": -297}, "vibrational_entropy_J_per_K_mol_atoms": {"50 K": 1.2, "100 K": 5.9, "200 K": 16.6, "298 K": 25.0, "600 K": 41.3, "1000 K": 53.8}, "isochoric_heat_capacity_J_per_K_mol_atoms": {"50 K": 3.3, "100 K": 11.1, "200 K": 19.4, "298 K": 22.1, "600 K": 24.2, "1000 K": 24.7}, "isochoric_specific_heat_at_298_K_J_per_g_K": 0.695, "mean_on_site_force_constant_N_per_m": {"Y": 94, "Cr": 182, "Al": 106}, "rms_displacement_along_one_axis_at_298_K_Å": {"Y": 0.084, "Cr": 0.068, "Al": 0.091}, "rms_displacement_along_one_axis_at_0_K_Å": {"Y": 0.041, "Cr": 0.04, "Al": 0.055}}, "structure": {"origin_choice": 2, "cell": {"a": 14.351}, "sites": [["Y", "8a", 0.125, 0.125, 0.125], ["Cr", "16d", 0.5, 0.5, 0.5], ["Al", "16c", 0, 0, 0], ["Al", "48f", 0.4885, 0.125, 0.125], ["Al", "96g", 0.0584, 0.0584, 0.3264]], "relaxed_in": "r²SCAN", "starting_structure": "a calculated one from the Materials Project"}, "ground_state": {"method": "r²SCAN", "program": "dft", "energy_above_hull_meV_per_atom": 10, "magnetic_order": "ferromagnetic"}, "notes_on_the_results": {"notes": ["The zone's boundary is listed only where a wave doubles the cell. The softest mode there has 80% of its kinetic energy on Al and 17% on Cr, and moves the atoms mostly across the wavevector. Al moves furthest.", "The forces are those of its calculated ferromagnetic order at 0 K."]}, "run_times": {"this_property": ["r²SCAN single point, 37 runs (spin-polarised): from 26 s (46 atoms, 128 k-points) to 6.2 min (92 atoms, 64 k-points) on 16 vCPUs (AMD EPYC), summing to 2.7 h.", "phonopy, phonon spectrum and thermal properties from given force constants (46 atoms): 3 s on 4 vCPUs (AMD EPYC).", "phonopy, phonon density of states from given force constants (46 atoms): 2 s on 4 vCPUs (AMD EPYC).", "phonopy, phonon dispersion from given force constants (46 atoms): 2 s on 4 vCPUs (AMD EPYC).", "Together these used 44 vCPU-hours."]}}